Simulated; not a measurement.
{"formula": "MgCu6Al8", "space_group": "R-3", "property": "orbital make-up of the electronic states", "method": {"name": "r²SCAN, with Löwdin's projections of the states", "program": "our DFT code", "known_error": "In our tests on 61 crystals, our DFT code and VASP agreed within 0.05 eV on a centre and 1 point on a share nine times in ten, but another choice of orbitals often changes a share by 10 to 60% of itself, and typically moves a centre by 0.1 eV, or by 0.3 for an early metal's d and 0.7 for a metal's p."}, "notes": ["Our DFT code projects the states on free atoms' orbitals, made orthogonal by Löwdin's method, and our own script averages over energy, so counts and shares are approximate.", "A shell's centre is the mean energy of the middle 80% of its filled states, over all its element's atoms, and its marks are the means around their 10% and 90% points. Its count includes its share of the bonds, so a formally empty shell has one too.", "Energies are from the Fermi level, and states are counted down to −12 eV, or −17 for Al 3p. A shell may have gaps between its marks, so its centre is a mean and needn't be a level. Weight in a distant band can pull a mark far out, and the centre too.", "Densities of states are of both spins, and are converged to about 5%, except beside narrow peaks and in dips. Those at the Fermi level are averaged over about 0.1 eV, so beside a steep edge they take in its tail.", "The rest of the states lies in shells that aren't named, such as most elements' outer s, or in no orbital, as between the atoms. Most metals' empty p shells aren't projected on, so their neighbours' counts and shares take in part of that weight."], "structure": {"cell": {"a": 7.213, "c": 14.791}, "sites": [["Mg", "3a", 0, 0, 0], ["Cu", "18f", 0.0001, 0.3406, 0.9489], ["Al", "6c", 0, 0, 0.3343], ["Al", "18f", 0.0007, 0.6651, 0.8819]], "relaxed_in": "r²SCAN", "starting_structure": "a calculated one from the Alexandria database"}, "values": {"filled_shells": {"Cu 3d": {"electrons_per_atom": 9.7, "centre_eV": -4.63, "lower_mark_eV": -5.6, "upper_mark_eV": -3.7}, "Al 3p": {"electrons_per_atom": 2.5, "centre_eV": -4.19, "lower_mark_eV": -8.3, "upper_mark_eV": -1.1}}, "states_at_the_fermi_level_per_eV_per_atom": 0.25, "mean_states_per_eV_per_atom_in_ranges_from_the_fermi_level": {"−1.5 to 0 eV": 0.2, "−0.3 to 0 eV": 0.22, "0 to 0.3 eV": 0.23, "0 to 1.5 eV": 0.3}, "shares_at_the_fermi_level_percent": {"Al 3p": 59, "Cu 3d": 11, "the rest": 30}, "states_at_the_fermi_level_per_eV_per_atom_of_its_element": {"Cu 3d": 0.067, "Al 3p": 0.27}}, "ground_state": {"method": "r²SCAN", "program": "our DFT code", "energy_above_hull_meV_per_atom": 35, "magnetic_order": "none"}, "notes_on_the_results": {"notes": ["Within 1.5 eV of the Fermi level the density of states, per eV and atom and averaged over about 0.1 eV, is highest (0.43) at the upper end of that range. Within 1.5 eV of the Fermi level it is lowest (0.17) at −0.55 eV."]}, "run_times": {"this_property": ["Our DFT code, r²SCAN single point with density of states (15 atoms, 6×6×6 k-mesh, 12×12×12 k-mesh for the density of states): 62 s on 16 vCPUs (Intel Xeon)."]}}